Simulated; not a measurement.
{"formula": "AgPF6", "space_group": "R-3", "property": "relaxed structure and formation energy", "method": {"name": "r²SCAN", "program": "dft", "known_error": "On oxides and halides in our tests, it missed measured formation enthalpies by 0.07 eV per atom and volumes by 1% on average. Its competing phases and elements may have used any of our builds. Put on one zero, their energies agreed within 0.13 meV per atom in nine of ten, but about one magnetic run in fifty ended in another state."}, "notes": ["A learned potential took the relaxation's first steps, and DFT finished it. No distortion of lower symmetry was looked for, except any that an order of spins or orbitals brings, so the crystal may be unstable against one.", "The hull is built from a list of measured and predicted phases of these elements, in the same method. Most of those were relaxed by a learned potential and then loosely by DFT, which in a few left the potential's cell as it was.", "In our tests the cohesive energies of 22 transition metals missed by 0.4 eV per atom on average, and a compound carries its elements' errors in proportion.", "The formation energy is relative to fcc Ag, black P (measured enthalpies usually start from red P or else from white P, which lies higher) and F₂ molecules.", "r²SCAN puts Cu's and Ag's filled d levels too high, so such a compound's gap is typically 1 to 2 eV too narrow, and can close."], "caution": "Some of these results are doubtful; see the notes after them.", "structure": {"cell": {"a": 5.048, "c": 13.961}, "sites": [["Ag", "3a", 0, 0, 0], ["P", "3b", 0, 0, 0.5], ["F", "18f", 0.0516, 0.2838, 0.4332]], "relaxed_in": "r²SCAN", "before_relaxation": {"source": "a calculated one from the Alexandria database", "space_group": "R-3", "cell": {"a": 5.219, "c": 14.342}, "sites": [["Ag", "3a", 0, 0, 0], ["P", "3b", 0, 0, 0.5], ["F", "18f", 0.0333, 0.2718, 0.434]]}}, "values": {"formation_energy_eV_per_atom": -2.451, "energy_above_hull_meV_per_atom": 0, "cohesive_energy_eV_per_atom": 3.89, "band_gap_eV": 4.01, "gap_is_direct": false, "least_direct_gap_eV": 4.03, "density_g_per_cm3": 4.09, "volume_Å3_per_atom": 12.84, "magnetic_order": "none", "dimensions_of_bonding": 3, "is_polar": false, "nearest_neighbours_Å": {"P–F": 1.62, "Ag–F": 2.5}, "neighbours": {"Ag": "6 F at 2.50 Å [AgF₆ octahedron]", "P": "6 F at 1.62 Å", "F": "1 P at 1.62 Å and 1 Ag at 2.50 Å (P–F–Ag 128°)"}, "lowest_mixture_of_other_formulas": [{"formula": "PF5", "space_group": "P6_3/mmc", "share_of_atoms": 0.75, "formation_energy_eV_per_atom": -2.794, "structure_is_from": "the Materials Project"}, {"formula": "AgF", "space_group": "P6_3/mmc", "share_of_atoms": 0.25, "formation_energy_eV_per_atom": -1.159, "structure_is_from": "our own calculations"}], "energy_above_that_mixture_meV_per_atom": -65}, "notes_on_the_results": {"notes": ["Through its 6 F, Ag shares corners with 6 P. Through its 6 F, P shares corners with 6 Ag.", "The AgF in the mixture lies 20 meV per atom below a measured form, which is in space group Fm-3m (COD 9008598).", "Learned potentials relaxed some other structures of this formula and put them higher, and DFT didn't calculate them, so one may still be lower. The nearest is in space group Fm-3m, and is estimated to lie about 50 meV per atom higher.", "The relaxed crystal is itself among the listed phases, one from Alexandria.", "No moments survive from a start with parallel spins.", "The band gap is indirect, from the zone-boundary point k = (0.5, 0, 0.5) to Γ. The least direct gap lies at Γ. Here k is in the reciprocal axes of the conventional cell."]}, "run_times": {"relaxation_and_ground_state": ["The learned potential PET-MAD, first guess at the structure, which DFT may not use (8 atoms): 9 s on 4 vCPUs (Intel Xeon).", "r²SCAN single point (8 atoms, 98 k-points, spin-polarised): 7 s on 4 vCPUs (AMD EPYC).", "r²SCAN relaxation (8 atoms, 98 k-points, 8 steps): 11 s on 4 vCPUs (AMD EPYC).", "r²SCAN relaxation (8 atoms, 432 k-points, 2 steps): 6 s on 16 vCPUs (AMD EPYC).", "r²SCAN single point with band energies, 2 runs (8 atoms, 98 k-points): 7 s (bands at 25 k-points) and 8 s (bands at 91 k-points) on 4 vCPUs (AMD EPYC).", "Together these used 4.4 vCPU-minutes."]}}